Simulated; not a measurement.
{"title": "Dissociative adsorption, on bare Si(100), with buckled dimers (p(2×2)): SiH₂(NHtBu)₂ dissociates at its bond to NHtBu", "sort": "dissociative adsorption", "process": "Steps of this sort occur in chemical vapour and atomic layer deposition. These molecules and this surface are one of many combinations that were calculated for comparison, and need not be a working process.", "equation": "SiH₂(NHtBu)₂ → SiH₂(NHtBu)* + NHtBu*", "notation": "A star marks what is bound to the surface. NHtBu is tert-butylamido.", "surface": "bare Si(100), with buckled dimers (p(2×2))", "molecules": ["SiH₂(NHtBu)₂, bis(tert-butylamino)silane (BTBAS)"], "series": [{"series": "on several surfaces: SiH₂(NHtBu)₂ dissociates at its bond to NHtBu", "what_changes": "the surface", "here": "bare Si(100), with buckled dimers (p(2×2))"}, {"series": "on bare Si(100), with buckled dimers (p(2×2)): SiH₂L₂ dissociates at its bond to L", "what_changes": "the ligand L", "here": "NHtBu"}], "method": {"slab": "The slab was cut from the bulk crystal, with 7 atomic layers and an H-capped back. The lowest 2 layers and their H are held. The cell has r²SCAN+rVV10's own lattice constants. The p(2×2) buckling stands in for the real face's closely related c(4×2). For this record DFT relaxed all but the 32 held atoms of the slab's 72 (Si₅₆H₁₆), in a periodic cell of 10.87 by 10.87 Å at 90° (1.18 nm²) that is 30 Å high. Any DFT that went into making the slab beforehand, as for its lattice constants, was done in our DFT code, another plane-wave PAW code.", "dft": "Plane-wave PAW DFT in VASP 6.6.1, with a cutoff of 500 eV, a 2×2 mesh of k-points shifted from Γ by 0.5 and 0.5 of a step, Gaussian smearing of 0.01 eV and a dipole correction. Each gas is one molecule in a box, at the same cutoff. The PAW datasets are VASP's C_GW_new, H_GW, N_GW_new and Si, whose projectors are applied in real space on slabs. Structures were converged on r²SCAN+rVV10's own forces, to 0.03 eV/Å unless a doubt says otherwise, by our optimiser, in which a learned potential only chooses the next point. Each energy is then a single point from a fresh start, with its total moment held at a whole number. Where a closed shell on a slab had orbitals that polarise easily, or a narrow gap, a start with opposed moments was tried too, and a triplet if that won, if the gap was narrow or, in r²SCAN+rVV10, if one atom had filled and empty levels close together. A molecule with a small gap was tried at other total moments. Other methods began from r²SCAN+rVV10's moments, and on a slab kept an open shell's total. The lowest state is given, and that search can miss a lower one. The values in HSE06-D3(BJ), rev-vdW-DF2 and RPBE are such single points on r²SCAN+rVV10's structures, and not those methods' own minima or saddles. RPBE has no dispersion term, so can put a state that dispersion binds, as it does a large adsorbed molecule, far too high. Short launches in RPBE start each run, seed its spins, and print the charges of r²SCAN+rVV10's orbitals, which they then hold still. Their energies and forces, of which VASP can warn, aren't used.", "search": "Paths were searched with the potential PET-MAD (PET-MAD-S 1.6, learned from r²SCAN without spin), with D3(BJ) added. From 8 choices of reacting atoms it relaxed 224 poses with the bonds half made, tried to climb from 44 of them to saddles, and drove the bonds from 20 other starts, and found 41 paths, repeats included. The choices were of these sorts: with the molecule's Si brought to a Si atom bonded to three Si, and its N to a Si atom bonded to three Si, across the bond between those; with the molecule's Si brought to a Si atom bonded to three Si, and its N to a Si atom bonded to three Si. A second learned potential made 185 further searches for saddles and relaxed 200 poses of the adsorbed gas. The path that is given began as the second potential's proposal. 4 of the lowest paths were then tried in DFT. The record gives one that runs downhill from the gas if there is one, and otherwise the lowest, preferring those without side reactions. Each saddle has a negative curvature in DFT, and was followed down on both sides. A lower path, or another reaction altogether, may exist. Any barrier between the gas and the path's start wasn't searched for in DFT.", "zero_point_terms": "They are harmonic, from the vibrations of 14 atoms at and around the reacting bonds, with all the others held. Each is for r²SCAN+rVV10's own states, and needn't suit a method whose value is between others. None is given for a value whose free molecule isn't wholly among those atoms. DFT's are from central differences of 0.03 Å, which soften the turning of an X–H, so that a free H₂'s or HF's reads up to about 200i cm⁻¹. "}, "known_errors": ["This sort of step missed our check against measurements. Against 2 measured activation energies of water's and methanol's sticking on Si(001), with zero-point terms added, r²SCAN+rVV10 was off by 0.45 eV on average (123% of their mean size), and too low in each. On the same structures the error was 0.27 eV (74%) in HSE06-D3(BJ), 0.33 eV (92%) in rev-vdW-DF2, 0.15 eV (40%) in RPBE. An apparent activation energy of sticking is only a rough measure of the saddle's energy from the gas. No precursor was checked. These checks, and any counts of repeated searches, are from calculations in our DFT code, another code. On our DFT code's structures for 81 cases, VASP's barriers and energies differed from that code's by a mean 0.016 eV in r²SCAN+rVV10 (1.4% of their mean size), by 0.009 eV or less in HSE06-D3(BJ) and RPBE (under 1%), and by 0.031 eV in rev-vdW-DF2 (3%). In the 38 quickest of 64 cases that were repeated whole, r²SCAN+rVV10's values differed by a median 0.013 eV (1%). But three of those searches ended with another path or site, and had values up to fourfold, or 1.5 eV, apart.", "In 97 random steps of this kind, searched with one potential, a second search with twice the tries found a path more than 0.1 eV lower, or one with no barrier, in 16, where barriers averaged 0.9 eV. Three slower ones hadn't ended, and neither search can find a mechanism that wasn't among its routes.", "In our DFT code, a finer k-mesh moved barriers and reaction energies by under 0.01 eV on average (under 1%), and by 0.17 eV at most.", "Energies are electronic ones, extrapolated to no smearing, with no zero-point, thermal or entropy terms and no spin–orbit coupling. They hold for this slab and coverage, and the slab's size wasn't varied for this case."], "doubts": ["Some of these results are doubtful; see the notes after them."], "reacting_bonds": {"site_and_mechanism": "with the molecule's Si brought to a Si atom bonded to three Si, and its N to a Si atom bonded to three Si, across the bond between those", "bonds_to_form": ["Si73–Si50", "N95–Si53"], "bonds_to_break": ["Si73–N95"], "bonds_free_to_break_or_stay": ["Si50–Si53"]}, "outcome": "One saddle was found on the path.", "values": [{"quantity": "barrier", "definition": "The energy of the saddle less that of the adsorbed complex. The path itself starts 0.39 eV above the latter, and no barrier between those two was calculated. In RPBE, another of the path's saddles or minima gives a larger value, which is the one given.", "eV": {"r²SCAN+rVV10": 0.48, "HSE06-D3(BJ)": 0.54, "rev-vdW-DF2": 0.47, "RPBE": 0.02}}, {"quantity": "saddle's energy from the gas", "definition": "The energy of the saddle less that of the reactants apart. It's negative where the saddle lies below the gas's level.", "eV": {"r²SCAN+rVV10": -1.5, "HSE06-D3(BJ)": -1.67, "rev-vdW-DF2": -1.43, "RPBE": 0.24}, "agreement": "The slab's 3 methods with dispersion agree on the sign, and span 0.24 eV, or 16% of r²SCAN+rVV10's value. RPBE, without dispersion, has the opposite sign to r²SCAN+rVV10."}, {"quantity": "reverse barrier", "definition": "The energy of the saddle less that of the path's end.", "eV": {"r²SCAN+rVV10": 1.08, "HSE06-D3(BJ)": 1.11, "rev-vdW-DF2": 0.98, "RPBE": 1.2}}, {"quantity": "largest rise", "definition": "Each method's own largest rise from one state to a later one, between the reactants and the products, among the states that it calculated. In r²SCAN+rVV10 it's from the adsorbed complex to the saddle.", "eV": {"r²SCAN+rVV10": 0.48, "HSE06-D3(BJ)": 0.54, "rev-vdW-DF2": 0.47, "RPBE": 0.4}}, {"quantity": "adsorption energy", "definition": "The energy of the adsorbed complex less that of the reactants apart. It's negative where the gas binds, before it reacts. Only places near the reacting sites were searched.", "eV": {"r²SCAN+rVV10": -1.99, "HSE06-D3(BJ)": -2.2, "rev-vdW-DF2": -1.89, "RPBE": 0.4}, "agreement": "The slab's 3 methods with dispersion agree on the sign, and span 0.31 eV, or 16% of r²SCAN+rVV10's value. RPBE, without dispersion, has the opposite sign to r²SCAN+rVV10."}, {"quantity": "reaction energy", "definition": "The energy of the path's end less that of the reactants apart. It's negative where the step releases energy. The product is the minimum in which this path ends, and may not be the lowest.", "eV": {"r²SCAN+rVV10": -2.58, "HSE06-D3(BJ)": -2.77, "rev-vdW-DF2": -2.41, "RPBE": -0.97}, "agreement": "The slab's 3 methods with dispersion agree on the sign, and span 0.36 eV, or 14% of r²SCAN+rVV10's value. RPBE, without dispersion, has the same sign as r²SCAN+rVV10."}, {"quantity": "reaction energy to the lowest product found", "definition": "The same equation's energy, to the lowest product of a separate search over sites and conformers, which a learned potential proposed and DFT relaxed. No path to that product was calculated. This case's series take this value. Its route or site, before it relaxed: with the molecule's Si brought to a Si atom bonded to three Si, and its N to a Si atom bonded to three Si, across the bond between those. In it Si50 is bonded to Si73, Si42, Si41 and Si53; Si53 is bonded to N95, Si45, Si44 and Si50; Si73 is bonded to H74, H75, N80 and Si50; N95 is bonded to H105, C92 and Si53.", "eV": {"r²SCAN+rVV10": -3.1, "HSE06-D3(BJ)": -3.29, "rev-vdW-DF2": -2.89, "RPBE": -1.01}, "agreement": "The slab's 3 methods with dispersion agree on the sign, and span 0.40 eV, or 13% of r²SCAN+rVV10's value. RPBE, without dispersion, has the same sign as r²SCAN+rVV10."}], "notes": ["Where two minima follow each other on the path, the saddle between them wasn't located. They can differ in conformation or in bonding.", "No rate is given, since the barrier or the vibrations that were calculated don't support one.", "HSE06-D3(BJ)'s exact exchange is on VASP's coarser grid (PRECFOCK = Fast). "], "states": {"about": "All of these are r²SCAN+rVV10's, unless a key names another method. An atom's number is its place in the cell, and a bonded neighbour is any atom within about 1.3 times the sum of the covalent radii, which at a saddle can be a mere contact. Energies count from the surface before the step, with any arriving gas far away. An imaginary wavenumber is from DFT's curvature along a direction that the optimiser's model gave, so its size is roughly a lower limit. Stiff vibrations are the harmonic ones above 1300 cm⁻¹, of the atoms around the reacting bonds alone. A slab's gap and edges are those of the whole thin slab at its k-points, surface states and underside included, so they aren't the material's own. Those points omit Γ, so they can overstate even the slab's gap, and serve only to compare states. Where a molecule has no bound empty level, its LUMO is a state of its box. The dipole is the whole cell's, and is positive where its positive end is on top. Bader's charges are left out where their basins were doubtful, and on a slab with covalent bonds between like atoms, where their signs can mislead. Hirshfeld's are on another scale, and are usually several times smaller. ", "in_order": [{"state": "the surface before the step", "is": "a minimum", "lengths_Å": {"Si50–Si53": 2.34}, "bonded_neighbours_Å": {"Si50": "Si53 2.34, Si42 2.38, Si41 2.38", "Si53": "Si45 2.33, Si44 2.33, Si50 2.34"}, "hirshfeld_charges_e": {"Si50": -0.08, "Si53": 0.1}, "gap_eV": {"r²SCAN+rVV10": 0.45, "HSE06-D3(BJ)": 0.8}, "band_edges_from_the_vacuum_eV": {"r²SCAN+rVV10": {"highest_filled": -5.35, "lowest_empty": -4.91}, "HSE06-D3(BJ)": {"highest_filled": -5.5, "lowest_empty": -4.7}}, "dipole_e_Å": -0.22}, {"state": "the arriving gas", "is": "a molecule of SiC₈H₂₂N₂", "lengths_Å": {"Si73–N95": 1.72}, "stiff_vibrations_per_cm": [1345, 1380, 2179, 2208, 3523, 3541], "bonded_neighbours_Å": {"Si73": "H74 1.48, H75 1.49, N80 1.71, N95 1.72", "N95": "H105 1.01, C92 1.47, Si73 1.72"}, "hirshfeld_charges_e": {"Si73": 0.36, "N95": -0.24}, "homo_lumo_gap_eV": {"r²SCAN+rVV10": 5.12, "HSE06-D3(BJ)": 5.51}}, {"state": "the adsorbed complex", "is": "a minimum off the path, the lowest that was found with the gas whole, which may lie at another site", "energy_eV": -1.99, "lengths_Å": {"Si73–N95": 1.79, "N95–Si50": 1.96, "N80–Si53": 1.99}, "stiff_vibrations_per_cm": [1302, 1350, 2258, 2278, 2962, 3027], "bonded_neighbours_Å": {"Si50": "N95 1.96, Si42 2.34, Si41 2.35, Si53 2.41", "Si53": "N80 1.99, Si44 2.34, Si45 2.36, Si50 2.41", "Si73": "H74 1.47, H75 1.47, N80 1.79, N95 1.79", "N80": "H90 1.04, C77 1.56, Si73 1.79, Si53 1.99", "N95": "H105 1.05, C92 1.55, Si73 1.79, Si50 1.96"}, "hirshfeld_charges_e": {"Si50": 0.11, "Si53": 0.11, "Si73": 0.42, "N80": -0.14, "N95": -0.14}, "gap_eV": {"r²SCAN+rVV10": 0.38, "HSE06-D3(BJ)": 0.67}, "dipole_e_Å": 1.04, "other_bonds_since_the_reactants": "Si50–N95 and Si53–N80 formed"}, {"state": "the path's start", "is": "a minimum", "energy_eV": -1.59, "lengths_Å": {"Si73–Si50": 3.01, "N95–Si53": 1.95, "Si73–N95": 1.89, "Si50–Si53": 2.39}, "stiff_vibrations_per_cm": [1319, 1327, 2203, 2231, 3214, 3474], "bonded_neighbours_Å": {"Si50": "Si42 2.34, Si41 2.35, Si53 2.39", "Si53": "N95 1.95, Si45 2.38, Si50 2.39, Si44 2.39", "Si73": "H75 1.48, H74 1.48, N80 1.70, N95 1.89", "N95": "H105 1.04, C92 1.54, Si73 1.89, Si53 1.95"}, "hirshfeld_charges_e": {"Si50": -0.08, "Si53": 0.13, "Si73": 0.35, "N95": -0.14}, "gap_eV": {"r²SCAN+rVV10": 0.53, "HSE06-D3(BJ)": 0.86}, "dipole_e_Å": 0.5}, {"state": "the saddle", "is": "a saddle", "energy_eV": -1.5, "lengths_Å": {"Si73–Si50": 2.55, "N95–Si53": 1.86, "Si73–N95": 2.12, "Si50–Si53": 2.36}, "angles_deg": {"N95–Si73–Si50": 78, "Si53–Si50–Si73": 82, "Si73–N95–Si53": 107, "Si50–Si53–N95": 88}, "stiff_vibrations_per_cm": [1336, 1344, 2103, 2170, 3287, 3505], "bonded_neighbours_Å": {"Si50": "Si41 2.34, Si42 2.35, Si53 2.36, Si73 2.55", "Si53": "N95 1.86, Si45 2.36, Si50 2.36, Si44 2.37", "Si73": "H75 1.49, H74 1.50, N80 1.74, N95 2.12, Si50 2.55", "N95": "H105 1.03, C92 1.52, Si53 1.86, Si73 2.12"}, "hirshfeld_charges_e": {"Si50": -0.03, "Si53": 0.12, "Si73": 0.28, "N95": -0.15}, "gap_eV": {"r²SCAN+rVV10": 0.58, "HSE06-D3(BJ)": 0.94}, "dipole_e_Å": 0.21}, {"state": "intermediate 1", "is": "a minimum", "energy_eV": -2.52, "lengths_Å": {"Si73–Si50": 2.33, "N95–Si53": 1.74, "Si73–N95": 3.48, "Si50–Si53": 2.4}, "stiff_vibrations_per_cm": [1332, 1380, 2092, 2206, 3478, 3489], "bonded_neighbours_Å": {"Si50": "Si73 2.33, Si41 2.35, Si42 2.35, Si53 2.40", "Si53": "N95 1.74, Si44 2.38, Si45 2.38, Si50 2.40", "Si73": "H75 1.48, H74 1.50, N80 1.72, Si50 2.33", "N95": "H105 1.02, C92 1.48, Si53 1.74"}, "hirshfeld_charges_e": {"Si50": 0.01, "Si53": 0.15, "Si73": 0.26, "N95": -0.23}, "gap_eV": {"r²SCAN+rVV10": 0.59, "HSE06-D3(BJ)": 0.96}, "dipole_e_Å": 0.26}, {"state": "the path's end", "is": "a minimum", "energy_eV": -2.58, "lengths_Å": {"Si73–Si50": 2.33, "N95–Si53": 1.73, "Si73–N95": 3.58, "Si50–Si53": 2.4}, "stiff_vibrations_per_cm": [1318, 1378, 2091, 2185, 3481, 3484], "bonded_neighbours_Å": {"Si50": "Si73 2.33, Si41 2.35, Si42 2.35, Si53 2.40", "Si53": "N95 1.73, Si44 2.38, Si45 2.39, Si50 2.40", "Si73": "H75 1.49, H74 1.50, N80 1.72, Si50 2.33", "N95": "H105 1.02, C92 1.48, Si53 1.73"}, "hirshfeld_charges_e": {"Si50": 0.01, "Si53": 0.15, "Si73": 0.26, "N95": -0.23}, "gap_eV": {"r²SCAN+rVV10": 0.6, "HSE06-D3(BJ)": 0.96}, "dipole_e_Å": 0.26}]}, "structures": {"about": "Positions in Å of the reacting groups and the atoms that hold them, with the vacuum along +z. The slab is periodic in its plane, so two bonded atoms may be printed a cell apart. The minima and saddles are r²SCAN+rVV10's.", "the path's start": "Si41 4.20 6.80 13.72; Si42 6.82 9.43 13.67; Si44 6.67 4.13 13.85; Si45 9.42 6.93 13.75; Si50 5.86 7.80 15.05; Si53 7.53 6.09 14.91; Si73 6.47 6.83 17.83; H74 6.78 8.27 17.93; H75 6.78 6.25 19.16; C76 4.46 4.44 19.21; C77 3.95 5.74 18.59; C78 3.73 6.80 19.67; C79 2.62 5.47 17.89; N80 4.89 6.25 17.56; H81 3.71 4.03 19.90; H82 4.66 3.70 18.43; H83 5.38 4.61 19.78; H84 3.36 7.73 19.23; H85 3.00 6.46 20.42; H86 4.66 7.02 20.20; H87 1.86 5.15 18.61; H88 2.73 4.66 17.15; H89 2.24 6.37 17.38; H90 4.40 6.68 16.79; C91 9.46 5.74 18.76; C92 8.85 5.15 17.48; C93 8.05 3.88 17.76; C94 9.99 4.85 16.53; N95 7.93 6.18 16.82; H96 10.00 6.67 18.53; H97 8.71 5.95 19.52; H98 10.17 5.03 19.17; H99 7.25 4.06 18.48; H100 7.61 3.49 16.84; H101 8.72 3.12 18.17; H102 10.55 5.76 16.28; H103 9.62 4.39 15.60; H104 10.68 4.14 16.99; H105 8.52 7.03 16.77", "the saddle": "Si41 4.17 6.75 13.68; Si42 6.81 9.41 13.72; Si44 6.66 4.11 13.81; Si45 9.46 6.92 13.73; Si50 5.90 7.65 14.97; Si53 7.60 6.01 14.86; Si73 5.99 7.02 17.44; H74 6.61 8.29 17.94; H75 6.15 6.08 18.58; C76 3.54 4.93 18.74; C77 3.33 6.41 18.45; C78 3.52 7.23 19.73; C79 1.92 6.61 17.91; N80 4.26 6.89 17.39; H81 2.82 4.59 19.50; H82 3.40 4.33 17.84; H83 4.55 4.73 19.12; H84 3.36 8.30 19.53; H85 2.81 6.92 20.50; H86 4.53 7.11 20.12; H87 1.18 6.25 18.63; H88 1.79 6.05 16.98; H89 1.71 7.67 17.71; H90 3.78 7.43 16.68; C91 8.93 5.87 18.86; C92 8.60 5.20 17.53; C93 7.81 3.92 17.72; C94 9.89 4.91 16.78; N95 7.79 6.18 16.70; H96 9.48 6.80 18.70; H97 8.04 6.08 19.45; H98 9.57 5.20 19.45; H99 6.86 4.09 18.24; H100 7.59 3.44 16.76; H101 8.41 3.21 18.31; H102 10.44 5.82 16.56; H103 9.67 4.40 15.83; H104 10.53 4.24 17.36; H105 8.32 7.06 16.75", "the path's end": "Si41 4.17 6.75 13.70; Si42 6.84 9.43 13.70; Si44 6.68 4.14 13.79; Si45 9.44 6.89 13.78; Si50 5.95 7.64 14.94; Si53 7.64 5.93 15.03; Si73 5.28 8.23 17.10; H74 6.49 8.22 17.99; H75 4.39 7.15 17.62; C76 3.54 9.56 19.29; C77 4.04 10.52 18.22; C78 5.22 11.35 18.76; C79 2.91 11.45 17.79; N80 4.47 9.74 17.04; H81 3.18 10.12 20.15; H82 2.72 8.95 18.90; H83 4.34 8.89 19.64; H84 5.57 12.05 17.99; H85 4.91 11.94 19.63; H86 6.05 10.70 19.05; H87 2.55 12.05 18.63; H88 2.07 10.87 17.40; H89 3.26 12.14 17.02; H90 4.74 10.36 16.28; C91 8.36 4.96 18.97; C92 8.69 4.80 17.48; C93 8.38 3.37 17.04; C94 10.17 5.14 17.25; N95 7.82 5.72 16.74; H96 8.56 5.98 19.30; H97 7.31 4.73 19.15; H98 8.98 4.29 19.57; H99 7.33 3.13 17.25; H100 8.56 3.24 15.97; H101 9.03 2.66 17.56; H102 10.38 6.16 17.56; H103 10.41 5.06 16.18; H104 10.82 4.45 17.79; H105 7.70 6.59 17.25"}, "notes_on_the_results": {"doubts": ["In the saddle the molecule comes within 2.3 Å of its periodic image, so the values are those of a crowded layer."]}, "run_times": ["search for the step's paths with the learned potential PET-MAD and D3(BJ) (105 atoms): 6,341 s on 16 vCPUs (AMD EPYC).", "first guesses at the step's saddles with the learned potential PET-MAD and D3(BJ) (105 atoms): 284 s on 16 vCPUs (Intel Xeon).", "searches for saddles and their ends with a learned potential, and not DFT, 3 runs (105 atoms): 38 to 480 s each on one shared H100.", "turning groups about their bonds, with no energies: 4 s on 4 vCPUs (AMD EPYC).", "relaxations with a learned potential, and not DFT, 2 runs (105 atoms): 27 to 49 s each on one shared H100.", "checks of the proposed structures with the learned potential PET-MAD and D3(BJ), 2 runs (105 atoms): 23 to 332 s each on 8 vCPUs (AMD EPYC, Intel Xeon).", "r²SCAN+rVV10 relaxation in VASP, with the learned potential PET-MAD choosing the steps, 9 runs (72 to 105 atoms): 469 to 1,553 s each on 32 vCPUs (AMD EPYC, Intel Xeon).", "r²SCAN+rVV10 single point in VASP, after a rough start in RPBE, 13 runs (72 to 105 atoms): 692 to 3,278 s each on 32 vCPUs (AMD EPYC, Intel Xeon).", "r²SCAN+rVV10 relaxation of a molecule in VASP, with the learned potential PET-MAD choosing the steps, 2 runs (33 atoms): 459 to 2,503 s each on 8 vCPUs (AMD EPYC).", "r²SCAN+rVV10 single point of a molecule in VASP, after a rough start in RPBE (33 atoms): 385 s on 8 vCPUs (AMD EPYC).", "r²SCAN+rVV10 search for saddles and their ends in VASP, with the learned potential PET-MAD choosing the steps (105 atoms): 17,784 s on 32 vCPUs (AMD EPYC).", "search for the lowest product with the learned potential PET-MAD and D3(BJ) (105 atoms): 577 s on 16 vCPUs (AMD EPYC).", "rev-vdW-DF2 single point in VASP, after a rough start in RPBE, 7 runs (72 to 105 atoms): 739 to 2,772 s each on 16 vCPUs (AMD EPYC, Intel Xeon).", "RPBE single point in VASP, after a rough start in RPBE, 7 runs (72 to 105 atoms): 182 to 1,202 s each on 16 vCPUs (AMD EPYC, Intel Xeon).", "HSE06-D3(BJ) single point in VASP, after a rough start in RPBE, 7 runs (72 to 105 atoms): 1,153 to 2,144 s each on 32 vCPUs (AMD EPYC, Intel Xeon).", "rev-vdW-DF2 single point of a molecule in VASP, after a rough start in RPBE (33 atoms): 159 s on 8 vCPUs (Intel Xeon).", "RPBE single point of a molecule in VASP, after a rough start in RPBE (33 atoms): 87 s on 8 vCPUs (Intel Xeon).", "HSE06-D3(BJ) single point of a molecule in VASP, after a rough start in RPBE (33 atoms): 122 s on 8 vCPUs (Intel Xeon).", "r²SCAN+rVV10 force constants by finite differences in VASP, 6 runs (72 to 105 atoms): 2,842 to 11,148 s each on 32 vCPUs (AMD EPYC).", "r²SCAN+rVV10 force constants by finite differences in VASP (33 atoms): 5,852 s on 8 vCPUs (AMD EPYC)."]}